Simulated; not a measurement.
{"formula": "Mn7PtN2", "space_group": "P4/mmm", "property": "plasma frequency and Fermi velocity", "method": {"name": "r²SCAN", "program": "The DFT code and BoltzTraP2 26.3.1", "known_error": "In our tests on 28 metals, its plasma frequencies missed the measured ones by 13% in the median and were mostly too high, most of all in the magnets Fe and FeSn, at 1.7 and 2.6 times the measured."}, "notes": ["BoltzTraP2 interpolated the bands from 540 irreducible k-points. The sums over the Fermi surface are at 300 K, without spin–orbit coupling. The plasma frequency is Drude's, unscreened. All electrons are taken to have one mean free path λ, which isn't calculated. Correlations that make electrons heavier are left out.", "These are the figures of the magnetic order that is given, and can change much with that order.", "The remaining notes are on the crystal's structure and ground state.", "r²SCAN can give a metal moments that are too large, or that the real one lacks, and can choose the wrong order.", "r²SCAN's large moments on Mn made several metals' volumes over 5% too large in our tests."], "caution": "The crystal's structure or ground state is in some doubt; see the notes after the results.", "structure": {"cell": {"a": 4.002, "c": 7.886}, "sites": [["Mn", "1a", 0, 0, 0], ["Mn", "1b", 0, 0, 0.5], ["Mn", "1c", 0.5, 0.5, 0], ["Mn", "4i", 0, 0.5, 0.2568], ["Pt", "1d", 0.5, 0.5, 0.5], ["N", "2g", 0, 0, 0.2505]], "relaxed_in": "r²SCAN", "starting_structure": "a calculated one, made by putting other elements into a structure from the Materials Project or the Crystallography Open Database and relaxing it with the learned potential PET-OMat"}, "values": {"plasma_frequency_eV": 1.91, "rms_fermi_velocity_1e5_m_per_s": 1.88, "resistivity_times_mean_free_path_1e-16_ohm_m2": 28.0, "lowest_plasma_frequency_eV": 0.41, "highest_plasma_frequency_eV": 2.32, "resistivity_times_mean_free_path_along_best_axis_1e-16_ohm_m2": 19.1, "resistivity_times_mean_free_path_along_worst_axis_1e-16_ohm_m2": 408}, "ground_state": {"method": "r²SCAN", "program": "dft", "energy_above_hull_meV_per_atom": 8, "magnetic_order": "antiferromagnetic", "kind_of_order_is_decided_in_this_method": false}, "notes_on_the_results": {"notes": ["The plasma frequency is 2.32 eV in the ab plane and 0.41 along c, with a root mean square of 1.91. On their own k-mesh, these sums have 0.50 states per eV and atom at the Fermi level.", "The resistivity times λ is 19.1 × 10⁻¹⁶ Ω m² in the ab plane and 408 along c, with a harmonic mean of 28.0.", "The remaining notes are on the crystal's structure and ground state.", "The magnetic order is undecided, since the lowest states are too close to rank with confidence.", "In its magnetic order, a distortion shifts atoms by up to 0.03 Å, which is averaged out in the structure that is given."]}, "run_times": {"this_property": ["r²SCAN single point with band energies, 8 runs (20 atoms, 324 k-points, spin-polarised): from 36 s (bands at 44 k-points) to 2.4 min (bands at 320 k-points) on 16 vCPUs (AMD EPYC), summing to 13 min.", "BoltzTraP2, band interpolation and Boltzmann transport, 4 runs (20 atoms, 18 bands): from 4 s (44 irreducible k-points) to 7 s (540 irreducible k-points) on 4 vCPUs, summing to 20 s.", "Together these used 3.6 vCPU-hours."]}}